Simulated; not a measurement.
{"formula": "CuSO4·3H2O", "space_group": "Cc", "property": "a calculation that gave no result", "of": {"calculation": "magnetocrystalline anisotropy", "settings": {"functional": "r2SCAN", "self-consistent": false}}, "method": {"name": "magnetocrystalline anisotropy, for the crystal as relaxed in r²SCAN+U (U = 3 eV on Cu)", "program": "dft"}, "notes": ["The remaining notes are on the crystal's structure and ground state.", "In our tests on ten oxides and oxychlorides of divalent Cu, the gap in r²SCAN with a U missed measured ones by 0.4 eV on average, and was from 1.0 too narrow to 0.4 too wide.", "r²SCAN+U can choose the wrong magnetic order, or give one to a crystal that really has none."], "caution": "The crystal's structure or ground state is in some doubt; see the notes after the results.", "structure": {"cell": {"a": 5.518, "b": 13.042, "c": 7.368, "beta": 95.93}, "sites": [["Cu", "4a", 0, 0.1343, 0], ["H", "4a", 0.0585, 0.333, 0.5277], ["H", "4a", 0.0837, 0.103, 0.3503], ["H", "4a", 0.1974, 0.3101, 0.723], ["H", "4a", 0.2371, 0.1969, 0.2869], ["H", "4a", 0.3462, 0.0829, 0.7904], ["H", "4a", 0.381, 0.0288, 0.9837], ["S", "4a", 0.2399, 0.3864, 0.0826], ["O", "4a", 0.0207, 0.4453, 0.1172], ["O", "4a", 0.1712, 0.1297, 0.2504], ["O", "4a", 0.179, 0.3039, 0.9491], ["O", "4a", 0.211, 0.3065, 0.5904], ["O", "4a", 0.3122, 0.0909, 0.9183], ["O", "4a", 0.3373, 0.3343, 0.2566], ["O", "4a", 0.4257, 0.4551, 0.0181]], "relaxed_in": "r²SCAN+U (U = 3 eV on Cu)", "starting_structure": "a measured one from the Crystallography Open Database"}, "ground_state": {"method": "r²SCAN+U", "program": "dft", "energy_above_hull_meV_per_atom": 0, "magnetic_order": "ferromagnetic", "kind_of_order_is_decided_in_this_method": false}, "notes_on_the_results": {"notes": ["The anisotropy is not settled, since second variation couldn't be solved, and self-consistent runs alone aren't made for an order of so low a symmetry. The finest k-mesh has 45 points, with a smearing of 0.05 eV.", "The remaining notes are on the crystal's structure and ground state.", "The magnetic order is undecided, since the lowest states are too close to rank with confidence.", "The gap depends on the order: in r²SCAN+U and on the same k-points, another state, with opposed spins and no net moment, has a gap that is 0.11 eV wider."]}, "run_times": {"this_calculation": ["r²SCAN single point with force-theorem magnetic anisotropy, stopped by an error (30 atoms, 45 k-points, spin-polarised): 58 s on 16 vCPUs (AMD EPYC).", "r²SCAN single point (30 atoms, 45 k-points, spin-polarised): 36 s on 16 vCPUs (AMD EPYC).", "pymatgen, Ewald sums of magnetic dipoles: 1 s on 4 vCPUs (AMD EPYC).", "Together these used 25 vCPU-minutes."]}}